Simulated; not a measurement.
{"formula": "YbMnO3", "space_group": "Pnma", "property": "a calculation that gave no result", "of": {"calculation": "the phonons' Boltzmann equation", "settings": {"functional": "r2SCAN+U", "temperature": 300, "grain": 100}}, "method": {"name": "the phonons' Boltzmann equation, for the crystal as relaxed in r²SCAN+U (U = 1.7 eV on Mn)", "program": "dft"}, "notes": ["The remaining notes are on the crystal's structure and ground state.", "A real form can lie above another if it is made at high pressure or temperature. DFT can also misrank two forms, as r²SCAN puts rutile above anatase, and hcp Co above bcc.", "r²SCAN binds trivalent Yb too weakly, by about 0.6 eV for each Yb atom beyond its usual error, and divalent YbCl₂ by 0.4, in our tests against measurement. It also puts Yb's filled 4f levels too high, which narrows the gap of a compound of divalent Yb or closes it.", "r²SCAN+U can choose the wrong magnetic order, or give one to a crystal that really has none."], "caution": "The crystal's structure or ground state is in some doubt; see the notes after the results.", "structure": {"cell": {"a": 5.637, "b": 7.425, "c": 5.234}, "sites": [["Yb", "4c", 0.0755, 0.25, 0.4799], ["Mn", "4a", 0, 0, 0], ["O", "4c", 0.4638, 0.25, 0.6114], ["O", "8d", 0.1865, 0.5554, 0.7007]], "relaxed_in": "r²SCAN+U (U = 1.7 eV on Mn)", "starting_structure": "a measured one from the Crystallography Open Database"}, "ground_state": {"method": "r²SCAN+U", "program": "dft", "energy_above_hull_meV_per_atom": 25, "magnetic_order": "ferrimagnetic", "kind_of_order_is_decided_in_this_method": false}, "notes_on_the_results": {"notes": ["The conductivity isn't settled, since in 1 of the first 2 pairs of displaced supercells the electrons settled with other magnetic moments than the crystal's at rest. The supercells have other k-points and another smearing than the ground state, which can change a metal's moments too.", "The remaining notes are on the crystal's structure and ground state.", "The crystal lies 25 meV per atom above another structure of this formula, a measured one (COD 2200581) in space group P6_3cm.", "The magnetic order is undecided, since the lowest states are too close to rank with confidence.", "The crystal comes out as a metal with its U, which suits insulators: a U favours moments, and an order of charges or orbitals that would open a gap can be missed."]}, "run_times": {"this_calculation": ["Drawing of randomly displaced supercells: 2 s on 4 vCPUs (AMD EPYC).", "r²SCAN+U single point, 2 runs (spin-polarised): 15 min (60 atoms, 36 k-points) and 37 min (100 atoms, 18 k-points) on one H100 GPU.", "r²SCAN+U single point, 2 runs (spin-polarised): 31 min (60 atoms, 36 k-points) and 7.5 h (100 atoms, 18 k-points) on 32 vCPUs (AMD EPYC).", "r²SCAN+U single point, with its SCF unconverged, 2 runs (spin-polarised): 57 min (60 atoms, 36 k-points) and 88 min (100 atoms, 18 k-points) on 16 vCPUs.", "Together these used 296 vCPU-hours and 52 min of an H100."]}}